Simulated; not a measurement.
{"formula": "FeCo2Ni9", "space_group": "P4/mmm", "property": "band gap", "method": {"name": "HSE06, without phonons or spin–orbit coupling", "program": "dft", "known_error": "In our tests HSE06 closed several narrow gaps, of up to 0.3 eV, and an optical one of 0.75 eV. A zero can also be false where the real crystal has a lower symmetry."}, "notes": ["The remaining notes are on the crystal's structure and ground state.", "r²SCAN puts the magnetic metals Cr, Fe and Co too low in energy beside many of their compounds, so one that has been made can seem unstable, most of all where that element is among its competing phases.", "r²SCAN can give a metal moments that are too large, or that the real one lacks, and can choose the wrong order."], "values": {"band_gap_eV": 0.0}, "structure": {"cell": {"a": 3.478, "c": 10.621}, "sites": [["Fe", "1a", 0, 0, 0], ["Co", "2g", 0, 0, 0.3337], ["Ni", "1c", 0.5, 0.5, 0], ["Ni", "2e", 0, 0.5, 0.5], ["Ni", "2h", 0.5, 0.5, 0.3336], ["Ni", "4i", 0, 0.5, 0.1669]], "relaxed_in": "r²SCAN", "starting_structure": "a calculated one from the Alexandria database"}, "ground_state": {"method": "r²SCAN", "program": "dft", "energy_above_hull_meV_per_atom": 23, "band_gap_eV": 0.0, "magnetic_order": "ferromagnetic"}, "notes_on_the_results": {"notes": ["Neither spin has a gap at the Fermi level in HSE06.", "HSE06's result is from a start with a U on the d or f orbitals (but none in the result), which ends 20 meV per atom below the usual start, with no atom moved."]}, "run_times": {"this_property": ["HSE06 single point with band energies, 2 runs (12 atoms, 128 k-points, bands at 10 k-points, spin-polarised): 86 s to 2.2 min each on 16 vCPUs (Intel Xeon).", "HSE06 single point (12 atoms, 128 k-points, spin-polarised): 75 s on 16 vCPUs (Intel Xeon).", "Together these used 78 vCPU-minutes."]}}